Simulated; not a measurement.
{"formula": "Ti6VIr5", "space_group": "Cmmm", "property": "Bader charges", "method": {"name": "r²SCAN, with Bader's analysis of the density", "program": "our DFT code", "known_error": "In our tests on over 100 crystals, our DFT code's and VASP's mean charges of an element differed by 0.01 e in the median, and by about 0.3 e at most, in perchlorates, where our DFT code's match a calculation with all the electrons."}, "notes": ["Sites are numbered by element in the order of the structure's list, and are given only where an element's atoms differ by 0.05 e or more.", "A Bader charge is not an oxidation state: in a salt it's usually smaller, and in an alloy it also counts how the atoms share the space.", "Our own script averages the atoms' charges, and gives any maximum of the density on a bond between two like atoms of a non-metal or metalloid to those atoms.", "Electrons between the atoms, as in an electride, count as an atom's unless the density has a maximum there.", "The values leave out spin–orbit coupling."], "values": {"mean_charges_e": {"Ti": 1.44, "V": 0.14, "Ir": -1.76}, "charges_of_unlike_sites_e": {"Ti1": 1.39, "Ti2": 1.47, "Ir1": -1.85, "Ir2": -2.0, "Ir3": -1.47}, "mean_basin_volumes_Å3": {"Ti": 9.2, "V": 13.1, "Ir": 21.7}}, "structure": {"cell": {"a": 4.294, "b": 12.875, "c": 6.398}, "sites": [["Ti", "4k", 0, 0, 0.2429], ["Ti", "8n", 0, 0.3354, 0.245], ["V", "2b", 0.5, 0, 0], ["Ir", "2c", 0.5, 0, 0.5], ["Ir", "4i", 0, 0.1675, 0], ["Ir", "4j", 0, 0.1674, 0.5]], "relaxed_in": "r²SCAN", "starting_structure": "a calculated one from the Alexandria database"}, "ground_state": {"method": "r²SCAN", "program": "our DFT code", "energy_above_hull_meV_per_atom": 13, "magnetic_order": "none"}, "run_times": {"this_property": ["Our DFT code, r²SCAN single point with Bader charges (12 atoms, 480 k-points): 91 s on 4 vCPUs (Intel Xeon)."]}}